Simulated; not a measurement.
{"formula": "Tl2ReCl2F4", "space_group": "C2/m", "property": "a calculation that gave no result", "of": {"calculation": "magnetocrystalline anisotropy", "settings": {"functional": "r2SCAN", "self-consistent": false}}, "method": {"name": "magnetocrystalline anisotropy, for the crystal as relaxed in r²SCAN+rVV10", "program": "dft"}, "notes": ["The remaining notes are on the crystal's structure and ground state.", "Without a U, the gap in r²SCAN+rVV10 of a compound with moments on an open d shell can be several times too narrow.", "With spin–orbit coupling a gap in r²SCAN+rVV10 is usually too narrow, so it needn't be nearer the real one than the gap without.", "The magnetic orders were compared without spin–orbit coupling, which is strong on Re, and can change which is lowest.", "r²SCAN+rVV10 can choose the wrong magnetic order, or give one to a crystal that really has none."], "caution": "The crystal's structure or ground state is in some doubt; see the notes after the results.", "structure": {"cell": {"a": 11.283, "b": 6.277, "c": 4.996, "beta": 93.34}, "sites": [["Tl", "4i", 0.3627, 0, 0.3008], ["Re", "2a", 0, 0, 0], ["Cl", "4i", 0.181, 0, 0.7862], ["F", "8j", 0.0627, 0.2317, 0.2302]], "relaxed_in": "r²SCAN+rVV10", "starting_structure": "a calculated one from the Alexandria database"}, "ground_state": {"method": "r²SCAN+rVV10", "program": "dft", "energy_above_hull_meV_per_atom": 32, "magnetic_order": "antiferromagnetic"}, "notes_on_the_results": {"notes": ["The anisotropy is not settled, since second variation couldn't be solved, and self-consistent runs alone aren't made for an order of so low a symmetry. The finest k-mesh has 30 points, with a smearing of 0.05 eV.", "The remaining notes are on the crystal's structure and ground state.", "The crystal's strongest bonds, judged by their lengths, formed layers before its relaxation, and now form a three-dimensional network."]}, "run_times": {"this_calculation": ["r²SCAN single point with force-theorem magnetic anisotropy, stopped by an error (18 atoms, 30 k-points, spin-polarised): 24 s on 16 vCPUs (Intel Xeon).", "r²SCAN single point (18 atoms, 30 k-points, spin-polarised): 16 s on 4 vCPUs (AMD EPYC).", "pymatgen, Ewald sums of magnetic dipoles: 1 s on 4 vCPUs (AMD EPYC).", "Together these used 7.5 vCPU-minutes."]}}